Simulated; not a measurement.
{"material": "amorphous Co₆₀Si₂₀Zr₁₂Mo₈", "nominal_atomic_percent": {"Co": 60.0, "Mo": 8.0, "Si": 20.0, "Zr": 12.0}, "how_its_cells_were_made": "The learned potential PET-OMat-S 1.0 cooled 4 melts of about 100 atoms (starting temperature 1900 to 2400 K) at 21 to 26 K/ps, with its pressure corrected to DFT's, to 45% of their starting temperature, and then to 300 K in a few ps. VASP, in r²SCAN at one k-point, with collinear spin from a ferromagnetic start, then relaxed each glass's atoms and volume at 0 K. So fast a quench leaves more disorder than a real glass has, and the composition may really crystallise or unmix.", "cell": "Number 2 of 4. One cell's values scatter about the glass's.", "atoms_in_the_cell": {"Co": 60, "Mo": 8, "Si": 20, "Zr": 12}, "structure": {"method": "A learned potential's quench, relaxed in r²SCAN by VASP.", "cubic_cell_side_angstrom": 10.828, "positions_angstrom": {"Co": [[5.43, 0.84, 9.76], [10.33, 7.46, 7.15], [5.69, 10.72, 5.54], [9.73, 4.9, 0.36], [9.12, 10.81, 9.66], [1.73, 1.34, 0.09], [10.5, 10.41, 4.3], [9.15, 0.86, 2.64], [4.55, 7.26, 0.23], [7.82, 2.82, 4.33], [6.47, 2.59, 0.48], [2.17, 7.75, 0.43], [0.15, 9.45, 1.93], [4.69, 9.67, 1.15], [10.47, 1.85, 4.49], [5.01, 5.46, 8.86], [3.92, 6.28, 6.46], [9.55, 0.47, 7.15], [4.36, 10.13, 7.97], [2.82, 2.65, 6.43], [1.19, 7.29, 2.61], [2.68, 5.04, 8.09], [4.73, 4.25, 0.22], [1.78, 9.38, 3.84], [6.17, 5.78, 1.45], [7.32, 4.53, 7.93], [8.99, 9.25, 5.86], [4.84, 4.01, 6.88], [3.34, 10.51, 10.13], [3.38, 8.09, 2.57], [5.57, 3.67, 2.56], [1.19, 0.77, 2.69], [8.81, 6.41, 9.39], [5.13, 1.61, 7.46], [2.12, 0.45, 8.09], [5.98, 4.72, 4.6], [7.21, 6.48, 3.44], [7.89, 7.33, 7.34], [0.9, 3.84, 10.07], [10.5, 7.34, 0.72], [0.65, 3.91, 7.6], [7.71, 8.62, 9.56], [3.67, 8.68, 5.98], [2.4, 7.0, 4.6], [9.48, 3.93, 9.15], [6.39, 10.39, 3.03], [3.65, 4.37, 4.61], [8.87, 2.38, 0.27], [1.21, 4.87, 3.64], [0.05, 7.93, 4.57], [10.69, 5.64, 5.55], [6.86, 8.53, 0.99], [1.85, 0.8, 4.93], [8.08, 5.11, 5.51], [8.28, 6.68, 0.91], [1.65, 6.96, 6.78], [7.39, 4.55, 10.38], [4.78, 6.68, 4.3], [1.11, 5.44, 1.13], [5.69, 7.77, 8.1]], "Mo": [[9.3, 2.96, 6.61], [10.74, 1.78, 9.09], [8.0, 0.49, 4.98], [4.0, 10.26, 3.66], [7.89, 2.03, 8.8], [7.24, 0.15, 0.42], [9.83, 5.99, 2.89], [8.06, 4.19, 2.22]], "Si": [[10.38, 0.64, 0.69], [6.56, 6.73, 10.04], [8.87, 7.12, 5.12], [5.51, 9.3, 9.89], [2.99, 5.58, 10.32], [2.55, 3.48, 0.76], [0.69, 1.74, 6.65], [3.55, 0.31, 6.2], [6.14, 5.97, 6.64], [9.39, 9.14, 8.15], [9.44, 5.37, 7.4], [6.96, 1.71, 2.53], [9.14, 9.14, 0.41], [2.2, 2.75, 3.8], [6.83, 2.72, 6.45], [5.73, 3.22, 9.15], [5.6, 8.06, 2.7], [2.4, 10.07, 1.44], [9.81, 3.99, 4.3], [1.94, 4.78, 5.91]], "Zr": [[3.1, 2.68, 9.04], [0.1, 3.07, 1.94], [0.76, 9.63, 9.91], [4.91, 2.1, 4.61], [7.02, 10.37, 7.79], [0.56, 6.33, 9.28], [3.23, 7.88, 8.68], [0.97, 9.54, 6.46], [4.24, 1.48, 1.49], [3.5, 5.52, 2.31], [8.58, 8.9, 3.07], [6.4, 8.44, 5.36]]}}, "density": {"method": "The volume that VASP's r²SCAN gave after the learned potential's quench.", "known_error": "Against 31 measured amorphous metals it was 3% high on average, and its root-mean-square error in a change was 9%.", "g_per_cm3": 7.8}}